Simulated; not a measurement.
{"material": "amorphous Lu₂O₃", "nominal_atomic_percent": {"Lu": 40.0, "O": 60.0}, "how_its_cells_were_made": "The learned potential PET-MAD-S 1.6 cooled 6 melts of about 100 atoms (starting temperature 4000 to 4300 K) at 89 to 95 K/ps, with its pressure corrected to DFT's, to 45% of their starting temperature, and then to 300 K in a few ps. VASP, in r²SCAN+rVV10 without spin, then relaxed each glass's atoms and volume at 0 K. Springs kept the hot anions from pairing. So fast a quench leaves more disorder than a real glass has, and the composition may really crystallise or unmix.", "cell": "Number 3 of 6. One cell's values scatter about the glass's.", "atoms_in_the_cell": {"Lu": 40, "O": 60}, "structure": {"method": "A learned potential's quench, last relaxed in r²SCAN+rVV10 by our DFT code.", "cubic_cell_side_angstrom": 11.255, "positions_angstrom": {"Lu": [[8.14, 1.9, 5.7], [11.18, 3.92, 5.31], [0.13, 11.22, 10.25], [10.93, 10.05, 2.06], [6.13, 7.52, 4.7], [4.48, 7.66, 7.8], [8.17, 4.61, 4.17], [8.35, 9.84, 10.48], [5.5, 1.43, 3.93], [0.14, 11.02, 5.49], [3.68, 10.44, 5.53], [7.65, 1.48, 9.39], [5.51, 9.8, 1.53], [8.33, 4.56, 11.2], [4.88, 1.76, 7.48], [0.98, 5.75, 8.38], [6.5, 7.12, 9.98], [8.1, 1.06, 1.25], [5.06, 5.74, 1.78], [1.63, 2.52, 7.71], [6.14, 4.75, 7.46], [7.93, 7.49, 1.71], [3.98, 4.0, 9.71], [10.82, 7.54, 5.18], [11.09, 3.27, 10.27], [10.9, 1.98, 2.57], [10.53, 7.36, 10.81], [5.25, 1.99, 0.65], [11.24, 5.3, 2.2], [2.63, 7.9, 2.83], [2.36, 2.35, 4.36], [1.13, 8.95, 8.07], [2.58, 0.1, 1.96], [3.88, 10.9, 9.58], [3.1, 5.97, 5.48], [9.1, 8.49, 7.8], [9.25, 4.9, 8.1], [2.59, 8.25, 11.03], [6.62, 9.99, 6.97], [8.37, 10.19, 4.23]], "O": [[7.0, 2.28, 7.46], [4.82, 10.84, 7.61], [3.96, 1.35, 5.49], [10.36, 6.69, 7.31], [6.89, 8.92, 3.07], [9.05, 3.14, 9.59], [10.54, 5.36, 9.89], [6.31, 0.48, 2.26], [6.73, 0.17, 5.21], [1.29, 6.74, 1.38], [7.98, 8.6, 5.7], [10.53, 9.38, 9.39], [6.82, 8.7, 0.28], [4.16, 6.51, 3.66], [1.84, 4.07, 9.41], [8.1, 4.62, 6.27], [6.82, 0.17, 11.01], [1.94, 10.29, 6.57], [3.71, 9.95, 3.31], [1.94, 10.08, 9.79], [9.59, 2.89, 4.26], [4.41, 4.04, 0.6], [1.67, 9.4, 1.45], [10.46, 9.28, 3.95], [8.0, 10.63, 8.46], [10.21, 5.66, 4.16], [1.52, 7.16, 4.52], [2.38, 7.09, 7.27], [9.6, 8.91, 0.93], [3.75, 1.87, 2.67], [10.41, 3.47, 1.06], [4.28, 3.75, 7.53], [4.22, 8.68, 9.67], [4.9, 8.8, 5.9], [0.3, 1.59, 9.05], [8.66, 7.65, 9.8], [9.52, 6.09, 1.17], [10.82, 9.17, 6.64], [9.45, 0.29, 2.7], [4.1, 11.23, 0.45], [4.19, 7.69, 1.21], [5.21, 6.17, 6.2], [6.64, 8.12, 8.06], [9.36, 0.21, 5.67], [7.27, 2.93, 0.84], [1.17, 7.38, 9.72], [2.12, 4.14, 5.67], [5.48, 2.24, 9.76], [11.13, 4.01, 7.46], [6.96, 6.1, 3.24], [3.15, 1.49, 8.74], [9.37, 0.49, 10.86], [0.77, 1.85, 5.84], [0.63, 0.69, 0.99], [6.79, 2.96, 4.31], [7.43, 5.22, 9.2], [4.84, 5.89, 9.08], [1.14, 0.53, 3.61], [6.8, 6.0, 0.58], [0.9, 3.57, 3.29]]}}, "density": {"method": "The volume that VASP's r²SCAN+rVV10 gave after the learned potential's quench.", "known_error": "It was 4% from the measured density (root mean square) in 45 oxide glasses and dense films.", "g_per_cm3": 9.27}, "thermal_conductivity": {"method": "Calculated by the harmonic theory of Allen and Feldman, in r²SCAN+rVV10 without spin, by our plane-wave PAW DFT code. That relaxed the cell's atoms again at its volume, to 0.003 eV/Å, and found its force constants by perturbation theory, at 500 eV and Γ. They were interpolated to 4×4×4 wavevectors, with the long-ranged forces of the Born charges. A mode's diffusivity sums its couplings to the others by the heat flux, and we gave that sum's delta function a Gaussian's standard deviation of 0.95 meV, which is four spacings of the lower half of the modes. The modes have Bose–Einstein statistics, and the structure is frozen at every temperature. Anharmonicity, the long free paths of sound waves, any electrons' heat and a film's interfaces are left out.", "known_error": "It usually reads low, and it failed its check on films. For about 55 bulk oxide glasses at room temperature, it gave a median 0.8 of the measured value, and 0.65 to 1.1 for eight in ten. About a quarter of those were measured as diffusivities, which we multiplied by our own heat capacities. For 19 oxide and nitride films the median was 0.8 too, but that range was 0.5 to 1.6, and it predicted the changes between one laboratory's films no better than assuming none. In–Zn and In–Ga–Zn oxides read 0.45 to 0.75, and no oxide of Hf or Zr could be checked. Other temperatures are nearly unchecked, and the cold values can be much lower still, as Si₃N₄'s was at 100 K.", "at_300_k_w_per_m_k": 0.723, "along_x_y_and_z_at_300_k_w_per_m_k": [0.727, 0.711, 0.732], "by_temperature_w_per_m_k": {"100 K": 0.4, "150 K": 0.526, "200 K": 0.617, "250 K": 0.68, "300 K": 0.723, "400 K": 0.776, "500 K": 0.804, "600 K": 0.82}}, "dielectric_response": {"method": "Perturbation theory in r²SCAN+rVV10 by our DFT code, on a shifted 2×2×2 mesh, with the ions' part from the harmonic modes at Γ. One soft mode can dominate that part in a cell.", "known_error": "These weren't themselves checked against measurements. In 356 oxide cells both constants were a median 2% above those of a method in VASP, whose static constant erred by about 25% against measured oxides. That one was 1.6 to 1.8 times too high for five of nine films with much La or Zr, and only 0.4 to 0.6 of the four highest measured constants, those of Nb₂O₅, SrTa₂O₆, LaLuO₃ and a bismuth borate.", "electronic_dielectric_constant": 3.94, "static_dielectric_constant": 16.1, "mean_born_charges_e": {"Lu": 3.57, "O": -2.38}}, "run_times": ["r²SCAN+rVV10 relaxation, perturbation theory with a field and Allen–Feldman sums in our DFT code (100 atoms): 1,145 s on 16 vCPUs (AMD EPYC)."]}